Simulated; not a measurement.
{"formula": "SrIr3Zn2", "space_group": "P6/mmm", "property": "electric field gradients and quadrupole couplings", "method": {"name": "r²SCAN", "program": "dft", "known_error": "These runs use the DFT code's usual PAW data, as the ground state did."}, "notes": ["The gradients are for atoms at rest. Vzz is the tensor's principal value of largest size. A coupling is the size of eQVzz/h, for the isotope's tabulated quadrupole moment Q (Stone, IAEA, INDC(NDS)-0833, 2021).", "Spin–orbit coupling is left out, which can move the gradients at and beside Ir. In our tests it moved some heavy elements' by next to nothing, and Bi's in Bi₂Se₃ by over half.", "The gradients are those of the magnetic state, whose order, uneven filling of the orbitals or slight distortion can give a site a gradient or an asymmetry that the structure's symmetry forbids. Where it makes a site's atoms differ, the largest is given. An NQR line leaves out the hyperfine field of that order, which would split it."], "caution": "Some of these results are doubtful; see the notes after them.", "values": {"sites": {"Sr": {"Vzz_1e21_V_per_m2": -0.76, "asymmetry": 0.0, "isotope": "87Sr", "quadrupole_coupling_size_MHz": 5.64, "highest_NQR_line_MHz": 0.94}, "Ir": {"Vzz_1e21_V_per_m2": -23.5, "asymmetry": 0.26, "Vzz_axis": "at right angles to c", "isotope": "191Ir", "quadrupole_coupling_size_MHz": 463, "highest_NQR_line_MHz": 234}, "Zn": {"Vzz_1e21_V_per_m2": -9.6, "asymmetry": 0.0, "isotope": "67Zn", "quadrupole_coupling_size_MHz": 28.3, "highest_NQR_line_MHz": 8.49}}}, "structure": {"cell": {"a": 5.449, "c": 4.073}, "sites": [["Sr", "1a", 0, 0, 0], ["Ir", "3g", 0.5, 0, 0.5], ["Zn", "2c", "1/3", "2/3", 0]], "relaxed_in": "r²SCAN", "starting_structure": "a calculated one from the Alexandria database"}, "ground_state": {"method": "r²SCAN", "program": "dft", "energy_above_hull_meV_per_atom": 31, "magnetic_order": "ferromagnetic"}, "notes_on_the_results": {"notes": ["By Löwdin's projections in the DFT code, Ir's d orbitals hold 8.22 electrons, and dxy + dx²−y² − (dxz + dyz)/2 − dz² is +0.36, with z along the axis of Vzz. These counts move charge from anions to cations, so they compare only between sites with like neighbours, and to about 0.03 electron. A positive imbalance makes Vzz more positive, but uneven p orbitals, which aren't counted, often outweigh it.", "The gradient at Ir is less sure than the known error says.", "At Sr and Zn, a coarser mesh of k-points may change the gradient by up to a quarter, or by 0.04 × 10²¹ V/m² where it is small.", "The remaining notes are on the crystal's structure and ground state.", "DFT often gives a metal weak moments that the real one lacks, so this one's may not be real.", "The moments vanish in a run with spin–orbit coupling, so the magnetic order that is given may exist only without it."]}, "run_times": {"this_property": ["r²SCAN single point with electric field gradients (6 atoms, 4,500 k-points, spin-polarised): 4.1 min on 4 vCPUs (Intel Xeon).", "r²SCAN single point with electric field gradients on a coarser k-mesh as a check (6 atoms, 2,304 k-points, spin-polarised): 2.6 min on 4 vCPUs (Intel Xeon).", "r²SCAN single point (6 atoms, 972 k-points, spin-polarised): 50 s on 4 vCPUs (AMD EPYC).", "Together these used 30 vCPU-minutes."]}}